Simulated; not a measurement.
{"formula": "Pr3NS3", "space_group": "Pnma", "property": "electric field gradients and quadrupole couplings", "method": {"name": "r²SCAN", "program": "our DFT code", "known_error": "In our tests on 74 crystals, 83 quadrupole couplings of various elements lay typically 10% from the measured ones, and within 25% four times in five, though small ones can be far off."}, "notes": ["The gradients are for atoms at rest. Vzz is the tensor's principal value of largest size. A coupling is the size of eQVzz/h, for the isotope's tabulated quadrupole moment Q (Stone, IAEA, INDC(NDS)-0833, 2021). A site's number counts its element's sites in the structure's order.", "Any hyperfine field from the 4f moments of Pr is left out.", "The remaining notes are on the crystal's structure and ground state.", "Pr is calculated as trivalent, with its 4f electrons held in the core, so their moment and levels are left out. Its PAW file is pslibrary's, regenerated with an added f projector that was set by agreement with VASP.", "The gap in r²SCAN is typically 20 to 30% too narrow, by our tests."], "structure": {"cell": {"a": 12.35, "b": 4.074, "c": 13.266}, "sites": [["Pr", "4c", 0.0417, 0.25, 0.1489], ["Pr", "4c", 0.0823, 0.25, 0.6276], ["Pr", "4c", 0.2215, 0.25, 0.8664], ["N", "4c", 0.0456, 0.25, 0.7979], ["S", "4c", 0.0825, 0.25, 0.3931], ["S", "4c", 0.2705, 0.25, 0.1974], ["S", "4c", 0.3615, 0.25, 0.4958]], "relaxed_in": "r²SCAN", "starting_structure": "a calculated one from the Materials Project"}, "values": {"sites": {"Pr1": {"Vzz_1e21_V_per_m2": null}, "Pr2": {"Vzz_1e21_V_per_m2": null}, "Pr3": {"Vzz_1e21_V_per_m2": null}, "N": {"Vzz_1e21_V_per_m2": 0.93, "asymmetry": 0.26, "Vzz_axis": "towards a neighbouring Pr", "isotope": "14N", "quadrupole_coupling_size_MHz": 0.459, "highest_NQR_line_MHz": 0.375}, "S1": {"Vzz_1e21_V_per_m2": -0.52, "asymmetry": 0.2, "isotope": "33S", "quadrupole_coupling_size_MHz": 0.88, "highest_NQR_line_MHz": 0.443}, "S2": {"Vzz_1e21_V_per_m2": -2.26, "asymmetry": 0.35, "isotope": "33S", "quadrupole_coupling_size_MHz": 3.79, "highest_NQR_line_MHz": 1.93}, "S3": {"Vzz_1e21_V_per_m2": -1.02, "asymmetry": 0.05, "isotope": "33S", "quadrupole_coupling_size_MHz": 1.7, "highest_NQR_line_MHz": 0.852}}}, "ground_state": {"method": "r²SCAN", "program": "our DFT code", "energy_above_hull_meV_per_atom": 0, "magnetic_order_without_4f_moments": "none"}, "notes_on_the_results": {"notes": ["In 10²¹ V/m², Vzz comes out as +14.4 (asymmetry 0.79) at Pr1, −10.8 (asymmetry 0.29) at Pr2 and +7.34 (asymmetry 0.67) at Pr3. That isn't given as a value, since the 4f electrons are frozen as a round shell, which leaves out their own gradient.", "By Löwdin's projections, N's p orbital along the axis of Vzz holds 1.37 electrons, and the two across it 1.40 each on average. These counts move charge from anions to cations, so they compare only between sites with like neighbours, and to about 0.03 electron. In our tests an imbalance of under 0.2 electron followed the gradient poorly."]}, "run_times": {"this_property": ["Our DFT code, r²SCAN single point with electric field gradients (28 atoms, 81 k-points): 15 s on 16 vCPUs (AMD EPYC).", "Our DFT code, r²SCAN single point (28 atoms, 81 k-points): 23 s on 16 vCPUs (AMD EPYC).", "Together these used 10 vCPU-minutes."]}}